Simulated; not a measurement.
{"formula": "YCu2Ga3", "space_group": "P6/mmm", "property": "relaxed structure and formation energy", "method": {"name": "r²SCAN", "program": "dft", "known_error": "On alloys and other crystals with few anions or none in our tests, it missed measured formation enthalpies by 0.05 eV per atom and volumes by 1.5% on average. Its competing phases and elements may have used any of our builds. Put on one zero, their energies agreed within 0.13 meV per atom in nine of ten, but about one magnetic run in fifty ended in another state."}, "notes": ["A learned potential took the relaxation's first steps, and DFT finished it. No distortion of lower symmetry was looked for, except any that an order of spins or orbitals brings, so the crystal may be unstable against one.", "The hull is built from a list of measured and predicted phases of these elements, in the same method. Most of those were relaxed by a learned potential and then loosely by DFT, which in a few left the potential's cell as it was.", "In our tests the cohesive energies of 22 transition metals missed by 0.4 eV per atom on average, and a compound carries its elements' errors in proportion.", "The states at the Fermi level are averaged over about 0.1 eV.", "The formation energy is relative to hcp Y (ferromagnetic in r²SCAN, unlike the real metal; the moments lower that metal by about 40 meV per Y atom), fcc Cu and α-Ga."], "structure": {"cell": {"a": 5.269, "c": 4.025}, "sites": [["Y", "1a", 0, 0, 0], ["Cu", "2c", "1/3", "2/3", 0], ["Ga", "3g", 0.5, 0, 0.5]], "relaxed_in": "r²SCAN", "before_relaxation": {"source": "a calculated one from the Alexandria database", "space_group": "P6/mmm", "cell": {"a": 5.335, "c": 4.059}, "sites": [["Y", "1a", 0, 0, 0], ["Cu", "2c", "1/3", "2/3", 0], ["Ga", "3g", 0.5, 0, 0.5]]}}, "values": {"formation_energy_eV_per_atom": -0.426, "energy_above_hull_meV_per_atom": 48, "cohesive_energy_eV_per_atom": 3.83, "band_gap_eV": 0.0, "states_at_fermi_level_per_eV_per_atom": 0.25, "unenhanced_sommerfeld_coefficient_mJ_per_K2_per_mol_of_atoms": 0.59, "density_g_per_cm3": 7.29, "volume_Å3_per_atom": 16.13, "magnetic_order": "none", "dimensions_of_bonding": 3, "is_polar": false, "nearest_neighbours_Å": {"Cu–Ga": 2.52, "Y–Cu": 3.04}, "neighbours": {"Y": "6 Cu at 3.04 Å and 12 Ga at 3.32 Å", "Cu": "6 Ga at 2.52 Å, 3 Cu at 3.04 Å and 3 Y at 3.04 Å", "Ga": "4 Cu at 2.52 Å, 4 Ga at 2.63 Å and 4 Y at 3.32 Å [icosahedron]"}, "lowest_mixture_of_other_formulas": [{"formula": "Y2Cu3Ga5", "space_group": "Ibam", "share_of_atoms": 0.625, "formation_energy_eV_per_atom": -0.536, "structure_is_from": "Alexandria"}, {"formula": "YCu6Ga6", "space_group": "Immm", "share_of_atoms": 0.271, "formation_energy_eV_per_atom": -0.304, "structure_is_by_analogy": true}, {"formula": "YCuGa3", "space_group": "I4mm", "share_of_atoms": 0.104, "formation_energy_eV_per_atom": -0.542, "structure_is_by_analogy": true}], "energy_above_that_mixture_meV_per_atom": 48}, "notes_on_the_results": {"notes": ["Another structure of this formula, one from Alexandria in space group C2/m, lies 14 meV per atom below the crystal. That structure has a formation energy of −0.440 eV per atom and 16.6 Å³ per atom, and is listed with 18 atoms in its primitive cell. On its own mesh of k-points, that structure's gap is zero in r²SCAN.", "No lower state came from starting with parallel or opposed spins.", "Its electrons could fill whole bands, but these overlap the next by at least 1.42 eV."]}, "run_times": {"relaxation_and_ground_state": ["The learned potential PET-MAD, first guess at the structure, which DFT may not use (6 atoms): 8 s on 4 vCPUs (AMD EPYC).", "r²SCAN single point, 11 runs: from 6 s (6 atoms, 490 k-points, light settings) to 45 s (12 atoms, 216 k-points, spin-polarised, light settings) on 4 vCPUs (Intel Xeon), summing to 2.7 min.", "r²SCAN single point (12 atoms, 240 k-points, spin-polarised, light settings): 5 s on 16 vCPUs (AMD EPYC).", "r²SCAN relaxation (6 atoms, 441 k-points, 4 steps): 11 s on 4 vCPUs (Intel Xeon).", "r²SCAN relaxation (6 atoms, 1,200 k-points, 4 steps): 5 s on 16 vCPUs (AMD EPYC).", "r²SCAN single point with band energies (6 atoms, 640 k-points, bands at 209 k-points): 16 s on 4 vCPUs (Intel Xeon).", "Together these used 16 vCPU-minutes."]}}